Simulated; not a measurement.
{"formula": "Y2CoTiO6", "space_group": "P2_1/c", "property": "lattice thermal conductivity", "of": {"temperature_K": 300}, "method": {"name": "the phonons' Boltzmann equation with three-phonon, four-phonon and isotope scattering but none by spins, and wave-like tunnelling between branches, on forces from r²SCAN+U", "program": "The DFT code, phono3py 4.13 and FourPhonon 1.3, with our own scripts for the force constants", "known_error": "In our test of r²SCAN near 300 K on 44 crystals that are bonded in three dimensions, it lay typically 13% above single crystals' measured values and 50% above polycrystals', and one in ten was off by a factor of 2. None of those was a metal or a magnet, or held hydrogen."}, "notes": ["The crystal is taken as perfectly ordered, and any mixing of its elements on one kind of site, as in a solid solution, would usually lower the conductivity, and greatly if their masses differ widely.", "The conductivity is a mean over directions, for the perfect lattice as it is at 0 K, whether or not that survives to this temperature.", "The force constants were fitted to the forces in 36 randomly displaced supercells, with Born charges found by perturbation theory with PBEsol+U, on the crystal as relaxed in that, with a U of 3.32 eV on Co.", "The forces are those of the antiferromagnetic state that was calculated, at 0 K. Heat that the spins carry is left out, and so is their scattering of phonons. That scattering would lower the lattice's part, above all where the spins are disordered. In our test at 300 K, MnF₂, MnO and MnTe, and NiO and Fe₂O₃ with a U, came out at 0.7 to 1.4 times their measured conductivities, but Cr₂O₃ at 3.4 times.", "The strongest bonds set the cubic forces' share, which says little of a loosely held atom.", "The carriers' medians are weighted by the heat that each mode carries, and that of the free path needn't be the product of the other two. These medians follow whichever modes still carry the heat, so more scattering can raise them.", "Branches are counted from the lowest at each wavevector.", "The phonons' mesh has 315 wavevectors, and a listed mode's share of the heat is that of all its equivalent wavevectors together. The modes nearest Γ also stand for the longer waves that the mesh misses, so their shares, and those of the lowest frequencies, depend on the mesh.", "Tunnelling between branches is in the conductivity, and is left out of the shares of the heat and of the medians.", "An element's sites are numbered in the order in which the structure lists them.", "The heat capacity and the diffusivity too are the vibrations' alone.", "Wavevectors q are in the reciprocal axes of the conventional cell.", "The remaining notes are on the crystal's structure and ground state.", "In our tests on oxides, the gap in r²SCAN with a U missed measured ones by 0.5 eV on average, and was about as often too wide as too narrow.", "r²SCAN+U can choose the wrong magnetic order, or give one to a crystal that really has none."], "caution": "Some of these results are doubtful; see the notes after them.", "structure": {"cell": {"a": 5.292, "b": 5.631, "c": 9.242, "beta": 124.21}, "sites": [["Y", "4e", 0.227, 0.0706, 0.7476], ["Co", "2a", 0, 0, 0], ["Ti", "2d", 0.5, 0, 0.5], ["O", "4e", 0.1445, 0.1858, 0.4445], ["O", "4e", 0.2549, 0.7065, 0.4353], ["O", "4e", 0.3766, 0.046, 0.2582]], "relaxed_in": "r²SCAN+U (U = 2.3 eV on Co and 1.4 eV on Ti)", "starting_structure": "a calculated one from the Alexandria database"}, "values": {"conductivity_W_per_m_K": 4.7, "conductivity_by_axis_W_per_m_K": {"a": 4.9, "b": 4.8, "c": 4.4}, "isotopically_pure_conductivity_W_per_m_K": 4.7, "conductivity_in_100_nm_grains_W_per_m_K": 3.3, "conductivity_by_axis_within_one_100_nm_grain_W_per_m_K": {"a": 3.4, "b": 3.3, "c": 3.1}, "frequency_below_which_heat_is_carried_in_100_nm_grains_cm-1": {"50%": 83, "90%": 257}, "percent_of_heat_by_the_lowest_three_branches_in_100_nm_grains": 64, "lattice_thermal_diffusivity_mm2_per_s": 1.6, "isochoric_heat_capacity_MJ_per_m3_K": 2.86, "heat_carriers": {"median_free_path_nm": 38, "median_speed_km_per_s": 3.5, "median_lifetime_ps": 8.5, "percent_of_heat_capacity_that_carries_half_the_heat": 0.4}, "frequency_below_which_heat_is_carried_cm-1": {"50%": 63, "90%": 204}, "percent_of_heat_by_frequency_cm-1": {"0 to 50": 26, "50 to 100": 50, "100 to 150": 8, "150 to 200": 6, "200 to 250": 4, "250 to 300": 2, "over 300": 5}, "percent_of_heat_by_branch": {"1": 22, "2": 25, "3": 29, "4": 3, "5": 1, "6": 1, "7 to 60": 19}, "modes_that_carry_the_most_heat": [{"branch": 3, "at": "q = (0, 1/7, 0)", "equivalent_wavevectors": 2, "frequency_cm-1": 63, "speed_km_per_s": 7.1, "lifetime_ps": 20, "percent_of_heat": 5.4}, {"branch": 3, "at": "q = (1/9, 0, 0)", "equivalent_wavevectors": 2, "frequency_cm-1": 59, "speed_km_per_s": 6.7, "lifetime_ps": 22, "percent_of_heat": 4.9}, {"branch": 3, "at": "q = (1/9, 0, −1/5)", "equivalent_wavevectors": 2, "frequency_cm-1": 56, "speed_km_per_s": 6.8, "lifetime_ps": 22, "percent_of_heat": 4.8}, {"branch": 2, "at": "q = (0, 1/7, 0)", "equivalent_wavevectors": 2, "frequency_cm-1": 37, "speed_km_per_s": 4.3, "lifetime_ps": 30, "percent_of_heat": 3.0}, {"branch": 3, "at": "q = (0, 1/7, 1/5)", "equivalent_wavevectors": 4, "frequency_cm-1": 88, "speed_km_per_s": 6.2, "lifetime_ps": 7.9, "percent_of_heat": 2.6}, {"branch": 3, "at": "q = (1/9, 1/7, −1/5)", "equivalent_wavevectors": 4, "frequency_cm-1": 83, "speed_km_per_s": 6.6, "lifetime_ps": 6.7, "percent_of_heat": 2.5}, {"branch": 3, "at": "q = (1/9, 1/7, 0)", "equivalent_wavevectors": 4, "frequency_cm-1": 85, "speed_km_per_s": 6.3, "lifetime_ps": 7.3, "percent_of_heat": 2.5}, {"branch": 2, "at": "q = (0, 0, 1/5)", "equivalent_wavevectors": 2, "frequency_cm-1": 39, "speed_km_per_s": 4.3, "lifetime_ps": 25, "percent_of_heat": 2.3}], "heat_capacity_weighted_anharmonic_linewidth_percent_of_frequency": 2.6, "cubic_forces_at_classical_thermal_displacements_percent_of_harmonic": 14, "four_phonon_percent_of_heat_carrying_phonons_scattering": 8, "tunnelling_percent_of_conductivity": 12}, "ground_state": {"method": "r²SCAN+U", "program": "dft", "energy_above_hull_meV_per_atom": 0, "magnetic_order": "antiferromagnetic"}, "notes_on_the_results": {"notes": ["Those differ slightly, which adds to the error of any difference between the runs, and can by itself fail a check.", "The conductivity would be 8% higher without four-phonon scattering, and unchanged in the relaxation-time approximation.", "Our own correction for the longest sound waves, which phono3py's mesh samples poorly, gives 18% of the conductivity.", "The grains' walls are taken to scatter every phonon. The conductivity in grains includes 0.54 W/(m K) of tunnelling, which was calculated again with the walls' scattering added to the modes' widths. The values by axis within one grain include tunnelling.", "Tunnelling isn't calculated again for the mean values without four-phonon scattering and with one isotope of each element, but is held at 0.54 W/(m K).", "By the fitted force constants, the lowest optical mode at Γ is 94 cm⁻¹, with 64% of its kinetic energy on Y, 20% on O (11% on O1) and 12% on Ti; and the lowest mode of the waves that double the cell, at q = (0, 0, 1/2), is 76 cm⁻¹, moving the atoms mostly along a, with 51% of its kinetic energy on Y, 23% on O, 13% on Co and 13% on Ti. A mode can be low because its atoms are heavy, so these shares needn't show which atom is held most loosely.", "A separate calculation of its harmonic spectrum, by frozen waves, found no imaginary mode at its own wavevectors."]}, "run_times": {"this_property": ["Drawing of randomly displaced supercells: 3 s on 4 vCPUs (AMD EPYC).", "r²SCAN+U single point, 38 runs (spin-polarised): from 62 s (120 atoms, 3 k-points) to 30 min (200 atoms, 6 k-points) on 16 vCPUs (AMD EPYC), summing to 4.2 h.", "r²SCAN+U single point, with its SCF unconverged, 2 runs (6 k-points, spin-polarised): 70 min (160 atoms) and 2.7 h (200 atoms) on 16 vCPUs (AMD EPYC).", "r²SCAN+U single point, 2 runs (6 k-points, spin-polarised): 1.7 h (160 atoms) and 2.7 h (200 atoms) on 32 vCPUs (Intel Xeon).", "PBEsol+U single point, 3 runs (40 atoms, spin-polarised): from 14 s (24 k-points) to 46 s (96 k-points) on 16 vCPUs (AMD EPYC), summing to 85 s.", "PBEsol+U search for the lowest filling of the orbitals (40 atoms, 9 k-points, spin-polarised, light settings): 6.5 min on 4 vCPUs (AMD EPYC).", "PBEsol+U relaxation (40 atoms, 24 k-points, spin-polarised, 5 steps): 25 s on 16 vCPUs (AMD EPYC).", "PBEsol+U single point with band energies, 3 runs (40 atoms, 96 k-points, spin-polarised): from 38 s (bands at 10 k-points) to 85 s (bands at 73 k-points) on 16 vCPUs (AMD EPYC), summing to 2.8 min.", "PBEsol+U DFPT permittivity and Born charges with their ground state (40 atoms, 36 k-points, further k-points of its own for the field's response, spin-polarised): 7.3 min on 16 vCPUs (AMD EPYC).", "phono3py and FourPhonon, phonon Boltzmann transport with three-phonon scattering and randomly sampled four-phonon processes, after a fit of force constants to given forces (20 atoms, 315 three-phonon q-points): 5.4 min on 16 vCPUs (AMD EPYC).", "Together these used 277 vCPU-hours."]}}